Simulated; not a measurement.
{"formula": "Ag2MgSnTe4", "space_group": "I-4", "property": "band gap under pressure", "method": {"name": "r²SCAN+rVV10, from cells of slightly less and more volume with the shape and atoms relaxed, at 0 K", "program": "dft", "known_error": "In our tests of r²SCAN on nine mostly stiff crystals without moments, the gap's dE/d ln V was on average 1.0 eV from the measured one and its dE/dP 7 meV per GPa, though a soft crystal's error per GPa can be many times that."}, "notes": ["The slopes leave out spin–orbit coupling, which can change them.", "The remaining notes are on the crystal's structure and ground state.", "r²SCAN+rVV10 puts Cu's and Ag's filled d levels too high, so such a compound's gap is typically 0.6 to 1.1 eV too narrow, and can close.", "With spin–orbit coupling a gap in r²SCAN+rVV10 is usually too narrow, so it needn't be nearer the real one than the gap without."], "structure": {"cell": {"a": 6.453, "c": 12.692}, "sites": [["Ag", "2a", 0, 0, 0], ["Ag", "2c", 0, 0.5, 0.25], ["Mg", "2b", 0, 0, 0.5], ["Sn", "2d", 0, 0.5, 0.75], ["Te", "8g", 0.2482, 0.25, 0.8759]], "relaxed_in": "r²SCAN+rVV10", "starting_structure": "a calculated one from the Alexandria database"}, "values": {"gap_slope_with_pressure_meV_per_GPa": 43.5, "gap_slope_with_log_volume_eV": -1.85, "least_direct_gap_slope_with_log_volume_eV": -1.85, "hydrostatic_bulk_modulus_GPa": 42.6}, "ground_state": {"method": "r²SCAN+rVV10", "program": "dft", "energy_above_hull_meV_per_atom": 35, "band_gap_eV": 0.65, "band_gap_with_spin_orbit_eV": 0.48, "magnetic_order": "none"}, "notes_on_the_results": {"notes": ["With 2% less and more volume (steps of 0.02 in ln V), and the shape and atoms relaxed, the pressure changes by +0.89 and −0.81 GPa, which is a bulk modulus of 42.6 GPa. Each 1% of volume changes a by 0.34% and c by 0.33%.", "The r²SCAN+rVV10 gap changes by +38 meV when squeezed and by −36 meV when stretched, so dE/d ln V is −1.85 eV and dE/dP is 43.5 meV per GPa.", "The gap stays direct, so the least direct gap has nearly the same slope."]}, "run_times": {"this_property": ["r²SCAN+rVV10 relaxation in a fixed cell, 5 runs (8 atoms, 128 k-points): from 30 s (1 step) to 61 s (3 steps) on 16 vCPUs (AMD EPYC), summing to 4.0 min.", "r²SCAN+rVV10 single point with band energies, 3 runs (8 atoms, 5×5×5 k-mesh, bands at 37 k-points): 25 to 42 s each on 4 vCPUs, summing to 93 s.", "Together these used 71 vCPU-minutes."]}}